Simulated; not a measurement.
{"formula": "LiCa7Ge3H3", "space_group": "Pnma", "property": "point defect", "of": {"defect": "Li on Ca's site", "site": ["Ca", "8d", 0.1847, 0.119, 0.5457]}, "method": {"name": "HSE06 supercell at one k-point, with the atoms held where r²SCAN left them after a search in PBEsol, and corrected for its size", "program": "VASP 6.6.1, with our DFT code for the band gap and the permittivities, and pydefect 0.10.1 for the correction"}, "notes": ["Only the nearest neighbours are listed, so longer bonds may be left out."], "caution": "Some of these results are doubtful; see the notes after them.", "values": {"host_band_gap_eV": 1.24, "stable_charges": [0, -1], "transition_levels": [{"charges": "0/-1", "above_valence_band_eV": null, "below_conduction_band_eV": null}]}, "structure": {"cell": {"a": 9.822, "b": 13.714, "c": 8.727}, "sites": [["Li", "4c", 0.135, 0.25, 0.2443], ["Ca", "4c", 0.3838, 0.25, 0.8047], ["Ca", "8d", 0.0892, 0.1101, 0.945], ["Ca", "8d", 0.1135, 0.6105, 0.6698], ["Ca", "8d", 0.1847, 0.119, 0.5457], ["Ge", "4c", 0.3929, 0.25, 0.4235], ["Ge", "8d", 0.1317, 0.5251, 0.2875], ["H", "4c", 0.0234, 0.25, 0.4597], ["H", "4c", 0.1334, 0.25, 0.748], ["H", "4c", 0.2479, 0.25, 0.0408]], "relaxed_in": "r²SCAN", "starting_structure": "a calculated one from the Materials Project"}, "ground_state": {"method": "r²SCAN", "program": "our DFT code", "energy_above_hull_meV_per_atom": 0, "magnetic_order": "none"}, "notes_on_the_results": {"notes": ["Charges from +1 to −1 were calculated, in a supercell of 112 atoms whose images lie 13.1 Å apart. There, at one mean-value k-point, away from Γ, VASP relaxed twelve defect structures with PBEsol, and then, with r²SCAN, the best at each charge that the defect held. A relaxation stops, often at its first step in the second functional, once it is predicted to gain under 4 meV more in the first or 8 meV in the second, and that gain is counted. One that runs out of steps may have up to 50 meV left. The size correction (after Kumagai and Oba) uses a static permittivity of 21 to 31 by axis. Of three sites it is on the one that is lowest at a charge of −1, by 0.15 and 0.23 eV in PBEsol. Its other charges were started only there, and on another site its levels may differ. Of the four sites that Ca has, only three were calculated.", "VASP then ran HSE06 on two of the defect's structures and on the perfect cell, with the atoms held. Those are the states that were stable in r²SCAN or might become so, and the hybrid hasn't tested any other charge. The valence-band top is the perfect cell's highest level, moved by r²SCAN's step from its k-point to the true top, and the gap of 1.2 eV is HSE06's by our DFT code.", "A carrier is widely spread in the hybrid. In so small a cell its exchange with itself and the size correction then make its level too deep, so that isn't settled. In our tests such acceptors came out 0.15 to 0.35 eV deeper than measured.", "As the Fermi level rises through the gap, the defect's charge goes from 0 to −1. (0/−1) isn't settled, and came out 0.17 eV above the valence-band top and 1.06 eV below the conduction-band bottom. No positive state was found to be stable in the gap.", "Counting from the valence-band top, the study from r²SCAN's energies, in the same gap, has (0/−1) not settled.", "At a charge of −1, it has 3 Ge at 2.65 to 2.85 Å, 1 Li at 3.17 Å and 2 H at 3.19 Å, where Ca had 2 H at 2.51 to 2.57 Å, 3 Ge at 2.92 to 3.06 Å and 1 Li at 3.22 Å, and lies 0.6 Å off the site. At a charge of 0, with one unpaired electron and 43% of the atoms' spin on two Ge, it has 3 Ge at 2.66 to 2.88 Å, 2 H at 3.07 to 3.12 Å and 1 Li at 3.13 Å, where Ca had 2 H at 2.51 to 2.57 Å, 3 Ge at 2.92 to 3.06 Å and 1 Li at 3.22 Å, and lies 0.5 Å off the site.", "At a charge of 0 a carrier has a wide orbital, which in so small a cell gains up to 0.06 eV too much by exchange with itself, so it may be bound that much less.", "Not every starting structure settled in the search for a distortion that traps a hole at a charge of −1, so a lower state at a charge of 0 may have been missed.", "The remaining notes are on the crystal's structure and ground state.", "At its size, the gap in r²SCAN is typically 20 to 40% too narrow, by our tests, and can be under half the real one."], "on_the_method": {"known_error": "This sort of defect wasn't checked systematically, but donors' levels deeper than 0.1 eV were 0.3 eV from measured ones on average, and anion vacancies' 0.5 eV."}}, "run_times": {"this_property": ["Our DFT code, r²SCAN single point (56 atoms, 8 k-points): 48 s on 4 vCPUs (Intel Xeon).", "Our DFT code, HSE06 single point with band energies (56 atoms, 4 k-points, bands at 1 k-point): 3.8 min on 32 vCPUs (Intel Xeon).", "Our DFT code, r²SCAN single point with band energies (56 atoms, 24 k-points, bands at 4 k-points): 18 s on 16 vCPUs (AMD EPYC).", "Our DFT code, r²SCAN DFPT Γ-point phonons, permittivity and Born charges with their ground state (56 atoms, 24 k-points, further k-points of its own for the field's response): 9.5 min on 16 vCPUs (AMD EPYC).", "pydefect, finite-size charge corrections, 16 runs: 2 to 6 s each on 4 vCPUs, summing to 42 s.", "Its runs, timed or not, include those on the perfect crystal, and the semilocal search for the defect's structures."]}}